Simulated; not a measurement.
{"formula": "BeO", "space_group": "P6_3mc", "property": "sound speeds, the Debye temperature, and rough estimates of the thermal conductivity", "method": {"name": "Christoffel's equation for sound, starting from the crystal as relaxed in LAK", "program": "VASP 6.6.1", "run_in": "LAK", "by_quantity": ["Debye temperature, longitudinal speed of sound, transverse speed of sound: LAK, from the elastic constants"], "in_general": "The elastic constants, from strained cells in the ground state's own method, give the speeds and the Debye temperature. Cahill's model gives the conductivity of a glass, and Slack's formula a rough one for the crystal, with no scattering calculated and the anharmonicity guessed from Poisson's ratio. In our test on 51 measured crystals, with r²SCAN's elastic constants, Slack's was typically off by a factor of 2.6, either way. The ground state's own program gives the stresses. Our own scripts fit the elastic constants to them, and apply the published formulas."}, "structure": {"cell": {"a": 2.703, "c": 4.39}, "sites": [["Be", "2b", "1/3", "2/3", 0], ["O", "2b", "1/3", "2/3", 0.3779]], "relaxed_in": "LAK", "starting_structure": "a measured one from the Crystallography Open Database"}, "values": {"longitudinal_sound_speed_of_a_polycrystal_in_km/s": 12.24, "shear_sound_speed_of_a_polycrystal_in_km/s": 7.55, "Debye_mean_of_the_sound_speeds_in_km/s": 8.32, "highest_sound_speed_in_any_direction_in_km/s": 12.88, "lowest_sound_speed_in_any_direction_in_km/s": 7.11, "acoustic_impedance_of_a_polycrystal_in_MRayl": 36.6, "Debye_temperature_from_the_elastic_constants_in_K": 1298, "least_lattice_thermal_conductivity_at_300_K_by_Cahill's_model_in_W/(m_K)": 1.94, "lattice_thermal_conductivity_at_300_K_by_Slack's_formula_in_W/(m_K)": 144.5}, "notes_on_the_results": {"notes": ["Sound, from the elastic constants by VASP's LAK: in a polycrystal 12.24 km/s lengthwise and 7.55 in shear, from a bulk modulus of 220 GPa, a shear modulus of 171 GPa and a density of 2.99 g/cm³. Its acoustic impedance is 36.6 MRayl.", "The three waves' speeds in km/s are 12.45, 7.65 and 7.11 along a; 12.88, 7.11 and 7.11 along c. Over all directions they range from 7.11 to 12.88.", "Debye temperature: 1298 K, from a mean speed of 8.32 km/s, which is over the single crystal's directions and weights the slowest waves most.", "Cahill's model gives 1.94 W/(m K) at 300 K for the conductivity that its lattice would have as a glass, which is roughly the least that it could have.", "Slack's formula gives 140 W/(m K) at 300 K, for 4 atoms in the primitive cell and a Grüneisen parameter of 1.26, which is only guessed from Poisson's ratio, 0.19. No scattering of phonons was calculated."]}, "run_times": {"this_calculation": ["The learned potential PET-OMat, finite-difference Hessian to precondition DFT's relaxation, 4 runs (4 atoms): 13 to 14 s each on 4 vCPUs (AMD EPYC), summing to 54 s.", "VASP, LAK relaxation in a fixed cell for the elastic constants, 4 runs (4 atoms, 847 k-points): from 36 s (2 steps) to 84 s (3 steps) on 4 vCPUs (AMD EPYC), summing to 4.0 min.", "Together these used 20 vCPU-minutes."]}}